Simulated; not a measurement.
{"formula": "Ti4Nb3Rh", "space_group": "Pmmm", "property": "relaxed structure and formation energy", "method": {"name": "r²SCAN", "program": "dft", "known_error": "On alloys and other crystals with few anions or none in our tests, it missed measured formation enthalpies by 0.05 eV per atom and volumes by 1.5% on average. Its competing phases and elements may have used any of our builds. Put on one zero, their energies agreed within 0.13 meV per atom in nine of ten, but about one magnetic run in fifty ended in another state."}, "notes": ["A learned potential took the relaxation's first steps, and DFT finished it. No distortion of lower symmetry was looked for, except any that an order of spins or orbitals brings, so the crystal may be unstable against one.", "The hull is built from a list of measured and predicted phases of these elements, in the same method. Most of those were relaxed by a learned potential and then loosely by DFT, which in a few left the potential's cell as it was.", "In our tests the cohesive energies of 22 transition metals missed by 0.4 eV per atom on average, and a compound carries its elements' errors in proportion.", "The states at the Fermi level are averaged over about 0.1 eV.", "A label such as Ti1 counts that element's sites, in the structure's order.", "The formation energy is relative to ω-Ti (lower in r²SCAN than its usual form), bcc Nb and fcc Rh.", "Our list of phases has no other structure of this formula, so none was compared.", "r²SCAN can give a metal moments that are too large, or that the real one lacks, and can choose the wrong order."], "values": {"formation_energy_eV_per_atom": -0.171, "energy_above_hull_meV_per_atom": 79, "cohesive_energy_eV_per_atom": 5.61, "band_gap_eV": 0.0, "states_at_fermi_level_per_eV_per_atom": 1.32, "unenhanced_sommerfeld_coefficient_mJ_per_K2_per_mol_of_atoms": 3.11, "density_g_per_cm3": 7.16, "volume_Å3_per_atom": 16.62, "magnetic_order": "antiferromagnetic", "kind_of_order_is_decided_in_this_method": true, "net_moment_μB_per_formula_unit": 0.0, "dimensions_of_bonding": 3, "is_polar": false, "nearest_neighbours_Å": {"Ti–Rh": 2.67, "Ti–Nb": 2.77}, "neighbours": {"Ti1": "8 Nb (4 at 2.77 and 4 at 2.81 Å) and 6 Ti (2 at 3.16 and 4 at 3.36 Å)", "Ti2": "4 Rh at 2.77 Å, 4 Nb at 2.80 Å and 6 Ti (4 at 3.13 and 2 at 3.16 Å)", "Ti3": "2 Rh at 2.67 Å, 6 Nb (4 at 2.77 and 2 at 2.94 Å) and 6 Ti (2 at 3.13, 2 at 3.16 and 2 at 3.36 Å)", "Nb1": "8 Ti (4 at 2.77 and 4 at 2.94 Å) and 6 Nb (2 at 3.16 and 4 at 3.25 Å)", "Nb2": "8 Ti (4 at 2.77, 2 at 2.80 and 2 at 2.81 Å), 4 Nb (2 at 3.16 and 2 at 3.25 Å) and 2 Rh at 3.24 Å", "Rh": "8 Ti (4 at 2.67 and 4 at 2.77 Å), 2 Rh at 3.16 Å and 4 Nb at 3.24 Å"}, "lowest_mixture_of_other_formulas": [{"formula": "Ti2Rh", "space_group": "I4/mmm", "share_of_atoms": 0.375, "formation_energy_eV_per_atom": -0.667, "structure_is_from": "the Materials Project"}, {"formula": "Nb", "share_of_atoms": 0.375}, {"formula": "Ti", "share_of_atoms": 0.25}], "energy_above_that_mixture_meV_per_atom": 79}, "structure": {"cell": {"a": 3.161, "b": 4.538, "c": 9.267}, "sites": [["Ti", "1a", 0, 0, 0], ["Ti", "1c", 0, 0, 0.5], ["Ti", "2r", 0, 0.5, 0.2677], ["Nb", "1f", 0.5, 0.5, 0], ["Nb", "2s", 0.5, 0, 0.2509], ["Rh", "1h", 0.5, 0.5, 0.5]], "relaxed_in": "r²SCAN", "before_relaxation": {"source": "a calculated one from the Alexandria database", "space_group": "Pmmm", "cell": {"a": 3.193, "b": 4.563, "c": 9.204}, "sites": [["Ti", "1a", 0, 0, 0], ["Ti", "1c", 0, 0, 0.5], ["Ti", "2r", 0, 0.5, 0.2659], ["Nb", "1f", 0.5, 0.5, 0], ["Nb", "2s", 0.5, 0, 0.2492], ["Rh", "1h", 0.5, 0.5, 0.5]]}}, "run_times": {"relaxation_and_ground_state": ["The learned potential PET-MAD, first guess at the structure, which DFT may not use (8 atoms): 14 s on 4 vCPUs (AMD EPYC).", "r²SCAN single point, 10 runs (8 atoms): from 11 s (64 k-points, spin-polarised) to 37 s (378 k-points, spin-polarised, light settings) on 4 vCPUs (AMD EPYC), summing to 4.6 min.", "r²SCAN single point, 10 runs (spin-polarised): from 15 s (16 atoms, 180 k-points, light settings) to 53 s (32 atoms, 100 k-points, light settings) on 16 vCPUs (AMD EPYC), summing to 3.9 min.", "r²SCAN relaxation, 3 runs (spin-polarised): from 45 s (16 atoms, 140 k-points, 5 steps) to 47 s (8 atoms, 270 k-points, 10 steps) on 16 vCPUs (AMD EPYC), summing to 2.3 min.", "r²SCAN single point with band energies (16 atoms, 320 k-points, bands at 174 k-points, spin-polarised): 46 s on 16 vCPUs (AMD EPYC).", "Together these used 2.2 vCPU-hours."]}}